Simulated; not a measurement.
{"formula": "La2ZnGa7", "space_group": "P-4m2", "property": "Bader charges", "method": {"name": "r²SCAN, with Bader's analysis of the density", "program": "our DFT code", "known_error": "In our tests on over 100 crystals, our DFT code's and VASP's mean charges of an element differed by 0.01 e in the median, and by about 0.3 e at most, in perchlorates, where our DFT code's match a calculation with all the electrons."}, "notes": ["Sites are numbered by element in the order of the structure's list, and are given only where an element's atoms differ by 0.05 e or more.", "A Bader charge is not an oxidation state: in a salt it's usually smaller, and in an alloy it also counts how the atoms share the space.", "Our own script averages the atoms' charges, and gives any maximum of the density on a bond between two like atoms of a non-metal or metalloid to those atoms.", "Electrons between the atoms, as in an electride, count as an atom's unless the density has a maximum there."], "structure": {"cell": {"a": 4.412, "c": 10.328}, "sites": [["La", "2g", 0, 0.5, 0.248], ["Zn", "1a", 0, 0, 0], ["Ga", "1b", 0.5, 0.5, 0], ["Ga", "1c", 0.5, 0.5, 0.5], ["Ga", "1d", 0, 0, 0.5], ["Ga", "2g", 0, 0.5, 0.6315], ["Ga", "2g", 0, 0.5, 0.8708]], "relaxed_in": "r²SCAN", "starting_structure": "a calculated one from the Alexandria database"}, "values": {"mean_charges_e": {"La": 1.47, "Zn": -0.22, "Ga": -0.39}, "charges_of_unlike_sites_e": {"Ga1": -0.3, "Ga2": -0.3, "Ga3": -0.3, "Ga4": -0.42, "Ga5": -0.49}, "mean_basin_volumes_Å3": {"La": 23.3, "Zn": 17.5, "Ga": 19.6}}, "ground_state": {"method": "r²SCAN", "program": "our DFT code", "energy_above_hull_meV_per_atom": 0, "magnetic_order": "none"}, "run_times": {"this_property": ["Our DFT code, r²SCAN single point with Bader charges (10 atoms, 432 k-points): 37 s on 4 vCPUs (AMD EPYC)."]}}